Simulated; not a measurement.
{"formula": "C40H24F4N2O8Rh2", "space_group": "P-1", "property": "effective masses", "method": {"name": "r²SCAN+rVV10 without spin–orbit coupling or phonons, as the bare bands' conductivity masses, averaged over each edge's carriers at 300 K", "program": "The DFT code and BoltzTraP2 26.3.1"}, "notes": ["A carrier's mass is the harmonic mean over directions.", "The distance to the next band is the least at one k-point, among the states within 0.1 eV of the edge.", "Values are capped at 50 mₑ. A heavier mass is only rough, and the interpolation's noise can make it far too light.", "Coordinates of k are in the reciprocal axes of the conventional cell."], "caution": "Some of these results are doubtful; see the notes after them.", "values": {"electron_mass_mₑ": 3.1, "electron_masses_by_direction_mₑ": {"along a": 1.0, "at 4° from [1−1−1]": "over 50", "at 5° from [01−1]": "over 50"}, "electron_density_of_states_mass_mₑ": 6.2, "effective_density_of_conduction_states_at_300_K_per_cm3": 3.9e+20, "conduction_bottom_at": "zone-boundary point k = (0, 0.5, 0)", "distance_to_the_next_conduction_band_eV": 1.12, "hole_mass_mₑ": 1.9, "hole_masses_by_direction_mₑ": {"along a": 0.63, "across that direction": "over 50"}, "hole_density_of_states_mass_mₑ": 6.0, "effective_density_of_valence_states_at_300_K_per_cm3": 3.7e+20, "valence_top_at": "Γ", "distance_to_the_next_valence_band_eV": 0.08}, "structure": {"cell": {"a": 9.747, "b": 10.83, "c": 11.181, "alpha": 66.22, "beta": 66.35, "gamma": 65.05}, "sites": [["N", "2i", 0.1508, 0.4694, 0.0141], ["H", "2i", 0.0143, 0.8496, 0.1302], ["H", "2i", 0.0999, 0.4497, 0.5734], ["H", "2i", 0.1458, 0.9165, 0.8149], ["H", "2i", 0.1405, 0.4847, 0.2446], ["H", "2i", 0.2483, 0.0736, 0.6635], ["H", "2i", 0.276, 0.1501, 0.1417], ["H", "2i", 0.2606, 0.2276, 0.4252], ["H", "2i", 0.2964, 0.7456, 0.6154], ["H", "2i", 0.3631, 0.3826, 0.6041], ["H", "2i", 0.3058, 0.9053, 0.3775], ["H", "2i", 0.3856, 0.3854, 0.814], ["H", "2i", 0.4357, 0.9198, 0.0835], ["Rh", "2i", 0.3818, 0.4826, 0.0085], ["C", "2i", 0.0189, 0.9574, 0.8341], ["C", "2i", 0.0171, 0.5095, 0.1105], ["C", "2i", 0.0257, 0.5136, 0.2325], ["C", "2i", 0.0585, 0.1221, 0.1697], ["C", "2i", 0.0703, 0.9153, 0.1338], ["C", "2i", 0.1082, 0.4504, 0.667], ["C", "2i", 0.1357, 0.4573, 0.9048], ["C", "2i", 0.2209, 0.0829, 0.1392], ["C", "2i", 0.2581, 0.4127, 0.6841], ["C", "2i", 0.2343, 0.8711, 0.1042], ["C", "2i", 0.2716, 0.4146, 0.8002], ["C", "2i", 0.3085, 0.9556, 0.1065], ["C", "2i", 0.3473, 0.113, 0.6011], ["C", "2i", 0.33, 0.7357, 0.0687], ["C", "2i", 0.3544, 0.1991, 0.4692], ["C", "2i", 0.3948, 0.7865, 0.5539], ["C", "2i", 0.3994, 0.8745, 0.4224], ["C", "2i", 0.4713, 0.077, 0.6522], ["C", "2i", 0.4828, 0.25, 0.391], ["C", "2i", 0.4886, 0.3416, 0.2499], ["O", "2i", 0.257, 0.6659, 0.063], ["O", "2i", 0.3794, 0.3617, 0.2032], ["O", "2i", 0.3984, 0.6065, 0.8135], ["O", "2i", 0.4781, 0.6992, 0.0467], ["F", "2i", 0.0292, 0.7573, 0.7943], ["F", "2i", 0.465, 0.9911, 0.7797]], "relaxed_in": "r²SCAN+rVV10", "starting_structure": "a measured one from the Crystallography Open Database"}, "ground_state": {"method": "r²SCAN+rVV10", "program": "dft", "energy_above_hull_meV_per_atom": 264, "magnetic_order": "none"}, "notes_on_the_results": {"notes": ["Electrons, whose edge lies at the zone-boundary point k = (0, 0.5, 0): 1.02 mₑ along a, 230 at 4° from [1−1−1] and 3400 at 5° from [01−1], with a harmonic mean of 3.05. Their density-of-states mass, with all bands and valleys, is 6.19 mₑ. At the edge's own wavevector, the next band lies 1.26 eV higher. Among the states within 0.1 eV of the edge, that vertical distance falls to about 1.12 eV.", "The valence band comes within 0.02 eV of its top at the zone-boundary point k = (0, 0.5, 0) too.", "Holes, whose edge lies at Γ: 0.63 mₑ along a and over 8200 across that direction, with a harmonic mean of 1.90. Their band comes within 0.02 eV of that edge at the zone-boundary point k = (0, 0.5, 0), where the gap counts as direct. Their density-of-states mass, with all bands and valleys, is 6.04 mₑ. At the edge's own wavevector, the next band lies 0.16 eV lower. Among the states within 0.1 eV of the edge, that vertical distance falls to about 0.08 eV.", "The gap of these bands, 1.04 eV, is well under HSE06's with spin–orbit coupling, 2.04, but HSE06 can overstate the gaps of such compounds, so either may be the nearer.", "The interpolation failed our checks on a uniform k-mesh of 72 points, so these masses are from one of 180, with any finer points near the band edges.", "The remaining notes are on the crystal's structure and ground state.", "In our tests on compounds of Rh, Ir, Pd, Pt or Au with oxygen or a halogen, so narrow a gap in r²SCAN+rVV10 was typically 45 to 65% narrower than HSE06's, which may itself be too wide."], "on_the_method": {"known_error": "We have no test on bands as narrow as its electrons', whose masses depend strongly on the functional, and whose real carriers often hop as small polarons."}}, "run_times": {"this_property": ["r²SCAN+rVV10 single point with band energies, 12 runs (80 atoms, 12 k-points): from 9 s (bands at 1 k-point) to 4.8 min (bands at 761 k-points) on 16 vCPUs (AMD EPYC), summing to 27 min.", "BoltzTraP2, band interpolation and Boltzmann transport, 2 runs (80 atoms, 4 bands): 7 s (519 irreducible k-points) and 17 s (1,485 irreducible k-points) on 4 vCPUs (AMD EPYC).", "Together these used 7.2 vCPU-hours."]}}